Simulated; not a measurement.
{"formula": "ErFeO3", "space_group": "Pnma", "property": "relaxed structure and ground state", "method": {"name": "revPBE", "program": "our DFT code", "in_general": "The crystal is relaxed with density functional theory in our DFT code, a plane-wave PAW code, using revPBE, a GGA functional, with spin. DFT starts from a learned potential's guess (PET-MAD or PET-OMat) where that lies near the starting structure, and from the starting structure too where the guess goes far. A few collinear magnetic orders are tried wherever a moment survives, and the relaxation keeps the starting symmetry unless such an order lowers it. All this is at 0 K, for perfectly ordered crystals, without zero-point energy, spin–orbit coupling, a Hubbard U or long-range dispersion forces.", "caveats": ["Holding 4f in the core can leave false steps in formation energy against La and Lu, which keep it in the valence. We haven't measured them in revPBE. A frozen 4f shell overstates the lanthanides' contraction. In our r²SCAN tests against measured cells, insulators' volumes were typically 2% too large with Pr or Nd and 1 to 2% too small with Dy to Tm, against 0.5% too large with Y, La or Lu.", "Our PAW files hold the 4f electrons of Er in the core, as those of a trivalent ion, so its 4f moments and levels are left out unless a method treats that shell by name."]}, "notes": ["Er is calculated as trivalent, with its 4f electrons held in the core, so their moment and levels are left out. Its PAW file is pslibrary's, regenerated by Quantum ESPRESSO 7.5's atomic code with an added f projector that was set by agreement with VASP.", "Holding 4f in the core can leave false steps in formation energy against La and Lu, which keep it in the valence. We haven't measured them in revPBE. A frozen 4f shell overstates the lanthanides' contraction. In our r²SCAN tests against measured cells, insulators' volumes were typically 2% too large with Pr or Nd and 1 to 2% too small with Dy to Tm, against 0.5% too large with Y, La or Lu."], "structure": {"cell": {"a": 5.653, "b": 7.698, "c": 5.28}, "sites": [["Er", "4c", 0.0735, 0.25, 0.4775], ["Fe", "4a", 0, 0, 0], ["O", "4c", 0.4549, 0.25, 0.621], ["O", "8d", 0.1929, 0.5619, 0.6929]], "relaxed_in": "revPBE", "starting_structure": "a measured one from the Crystallography Open Database", "before_relaxation": {"space_group": "Pnma", "cell": {"a": 5.582, "b": 7.591, "c": 5.263}, "sites": [["Er", "4c", 0.0691, 0.25, 0.4815], ["Fe", "4a", 0, 0, 0], ["O", "4c", 0.4594, 0.25, 0.6137], ["O", "8d", 0.1941, 0.5573, 0.691]]}}, "values": {"volume_Å3_per_atom": 11.49, "density_g_per_cm3": 7.84, "formation_energy_eV_per_atom": -2.292, "band_gap_eV": 0.7, "least_direct_gap_eV": 0.7, "magnetic_order_without_4f_moments": "antiferromagnetic", "net_spin_moment_without_4f_moments_μB_per_formula_unit": 0.0, "largest_atomic_spin_moment_without_4f_moments_μB": 3.58}, "measured": ["Measured at an unlisted temperature: a = 5.582 Å, b = 7.591 Å and c = 5.263 Å (Marezio et al., Acta Crystallographica B 26, 2008, 1970; COD 2107087). The relaxed volume is 3.0% larger. In the measured cell, the relaxed fractional coordinates put every atom within 0.05 Å of its measured place."], "notes_on_the_results": {"notes": ["Relaxed ErFeO₃: space group Pnma, 20 atoms in the primitive cell, 11.49 Å³ per atom, 7.84 g/cm³", "Neighbours: Er has 8 O at 2.22 to 2.74 Å [1 more O at 3.23 Å]. Fe has 6 O (2 at 2.01, 2 at 2.04 and 2 at 2.07 Å) [FeO₆ octahedron]. O1 has 2 Fe at 2.04 Å and 2 Er at 2.22 and 2.29 Å. O2 has 2 Fe at 2.01 and 2.07 Å and 3 Er (1 at 2.27, 1 at 2.47 and 1 at 2.74 Å). The shortest Er–Fe distance is 3.09 Å, Er–Er 3.71 Å and Fe–Fe 3.85 Å.", "Formation energy: −2.292 eV per atom, from hcp Er (space group P6_3/mmc), ferromagnetic bcc Fe (space group Im-3m) and O₂ molecules.", "Magnetism: antiferromagnetic, with no net moment. Spins are opposed in all of the Fe–Fe pairs at 3.85 Å and in all at 3.87 Å. The spins form alternating (110) layers, 2.3 Å apart. The pairs that O bridges at over 140° are Fe–O–Fe at 3.85 Å (141°) and 3.87 Å (143°), all opposed. The moments within atomic spheres, whose radii are about 0.4 of each atom's shortest bond and so grow with it, are Fe ±3.58 μB. Er's 4f moment is left out, since its 4f electrons are held in the core.", "This is the lowest state found from 30 collinear starts. On one structure close to the final one, rougher runs with fewer k-points give the states these energies in meV per Fe, by the share of Fe–Fe pairs that are opposed: this order (all at 3.85 Å and all at 3.87 Å), −279; none at 3.85 Å and all at 3.87 Å, −193; half at 3.85 Å and half at 3.87 Å, −132; none at 3.85 Å and half at 3.87 Å, −95; parallel, 0. With each relaxed and with the full k-points, this state lies 237 meV per Fe below parallel spins. The list leaves out further states, from −81 up. In the list, the states at −95 and 0 are metals.", "Band gap (revPBE): 0.70 eV, direct, at the zone-boundary point k = (0, 0.5, 0.5). Here k is in the reciprocal axes of the conventional cell."]}, "run_times": {"this_calculation": ["The learned potential PET-OMat, first guess at the structure, which DFT may not use (20 atoms): 5 s on 4 vCPUs (AMD EPYC).", "Our DFT code, revPBE single point, 20 runs (20 atoms): from 9 s (36 k-points, spin-polarised) to 46 s (90 k-points, spin-polarised, light settings) on 4 vCPUs, summing to 9.4 min.", "Our DFT code, revPBE single point, 19 runs (spin-polarised): from 11 s (40 atoms, 36 k-points, light settings) to 39 s (40 atoms, 48 k-points, light settings) on 16 vCPUs, summing to 6.4 min.", "Our DFT code, revPBE relaxation, 4 runs (20 atoms, spin-polarised): from 62 s (90 k-points, 8 steps) to 3.1 min (420 k-points, 6 steps) on 16 vCPUs, summing to 8.0 min.", "Our DFT code, revPBE single point with band energies, 2 runs (20 atoms, 180 k-points, spin-polarised): 40 s (bands at 165 k-points) and 40 s (bands at 29 k-points) on 16 vCPUs.", "Together these used 4.8 vCPU-hours."]}}